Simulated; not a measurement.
{"reaction": "AuMe3(NH3) → AuMe3 + NH3", "what": "Loss of NH3 from amminetrimethylgold as a neutral molecule, in the gas", "ligands": {"Me": "methyl", "NH3": "ammine"}, "about": "Each species is calculated as one uncharged molecule in vacuum, in its lowest form found, whatever its form in a real solid, liquid or vapour. Molecules are chosen to fill series, and some have never been made.", "series": ["Loss of NH3 from MMe3(NH3) as a neutral molecule, in the gas", "Loss of L from AuMe3L as a neutral molecule, in the gas"], "method": {"program": "The DFT code, in Gaussian basis sets, with all electrons and scalar relativity (X2C).", "structures": "Shapes, conformers and spins were searched with the learned potential OrbMol-v2. The lowest few of each spin were then relaxed in PBE0-D3(BJ), which also gave the harmonic vibrations. That used x2c-TZVPPall on C and H, and the energies' basis on other atoms.", "energies": "Single points on those structures, each with a search for lower electronic states, in x2c-TZVPPall (quadruple zeta from K on) with added diffuse functions, and with no counterpoise correction. Open shells are unrestricted, and so is a singlet where that lowers it. Each species has the spin that is lowest in ωB97M-V, which is the main method. ωB97M(2) is a double hybrid. Its second-order term can fail badly for a partly filled d shell, above all in the first row.", "CCSD(T)": "On restricted Hartree–Fock orbitals, in x2c-TZVPPall, plus MP2's change on going to x2c-QZVPPall with added diffuse functions. Hf to Hg instead have cc-pwCVTZ-PP and cc-pwCVQZ-PP, with core potentials. The valence is correlated, with any shells just under it, and the rest is frozen. It isn't extrapolated to a complete basis.", "thermal_terms": "An ideal gas at 1 bar, of rigid rotors with PBE0-D3(BJ)'s unscaled harmonic vibrations. The entropy of modes under about 100 cm⁻¹ is damped by Grimme's formula. Only one conformer counts, so entropies and free energies of floppy molecules are rough. All the methods share these terms, and the spin–orbit shift.", "charges_and_bond_orders": "Intrinsic charges and spin populations come from the DFT code's own form of intrinsic atomic orbitals, and bond orders are Wiberg–Mayer indices in similar orbitals.", "spin_orbit_coupling": "Its shift is that of self-consistent two-component PBE0, in a triple-zeta basis with spin–orbit core potentials on heavy atoms. A light degenerate radical has its first-order lowering instead, and a free F, Cl or Br atom has its hydride's shift plus that lowering (an atom's from the DFT code's built-in PBE atom)."}, "check_against_measurements": "On 25 measured binding enthalpies of neutral ligands (mostly CO on transition metals, and amines and ethers on group 13), ωB97M-V is off by a mean of 13 kJ/mol (12%), and misses the marks that were set beforehand. Its changes between like molecules are 52% off, and 23 of the 27 clear ones have the right sign. The other methods' mean errors are PBE0-D3(BJ) 14% (a miss), r²SCAN-D4 17% (a miss), ωB97M(2) 27% (a miss), CCSD(T) 9.9% on 18. CCSD(T)'s leaves out 2 cases with a free Cu atom or opposed spins, withheld by a rule made after this check showed that such values can be far off.", "check_of_the_search": "Of 139 random reactions that were searched again, with 2.5 times the effort and other random starts, 0 of 263 species and 2 of 32 saddles came out over 4 kJ/mol lower. The largest fall in a barrier was 41 kJ/mol (13%). The reaction enthalpies moved by a mean of 0.1 kJ/mol (0.04%). That leaves out 1 whose repeat hadn't ended.", "products_less_reactants": {"enthalpy_at_298_K_kJ_per_mol": {"ωB97M-V": 112.5, "PBE0-D3(BJ)": 111.7, "r²SCAN-D4": 112.2, "ωB97M(2)": 117.2, "CCSD(T)": 109.9}, "agreement": "The 5 values agree on its sign. They span 7 kJ/mol, or 7% of ωB97M-V's.", "its_parts_kJ_per_mol": {"ωB97M-V electronic energy": 124.5, "spin–orbit shift": -1.2, "PBE0-D3(BJ) zero-point energy": -14.8, "heating to 298 K": 4.0}, "PBE0-D3(BJ)_entropy_at_298_K_J_per_mol_K": 154, "ωB97M-V_Gibbs_energy_at_1_bar_kJ_per_mol": {"298 K": 67, "500 K": 36, "700 K": 5}, "D3(BJ)_dispersion's_part_of_PBE0's_value_kJ_per_mol": 9.3}, "the_broken_bond_in_PBE0-D3(BJ)": {"ligand": "NH3", "distances_Å": {"Au–N": 2.175}, "bond_order": 0.25, "relaxed_force_constant_N_per_m": 130, "ligand's_intrinsic_charge_e": 0.19, "ligand's_Bader_charge_e": 0.2, "electronic_energy_to_part_the_unrelaxed_fragments_kJ_per_mol": 130, "their_relaxation_afterwards_kJ_per_mol": {"the rest": -6, "the ligand": 0}}, "ceilings_on_the_rate": {"method": "A rough ceiling, as no path was searched: the equilibrium constant, times the rate at which the two products would rejoin if every collision of hard spheres 5 Å across did so, and at most kT/h. A barrier to rejoining, a change of spin or the need to line up makes the real rate lower, perhaps by powers of ten. It's the forward rate alone, in the high-pressure limit, so a small molecule at a reactor's pressure can be far slower, and a surface far faster. The rates aren't checked against measurements, and an error of 10 kJ/mol changes one 8-fold at 300 °C. The methods share their entropies, whose error can be tenfold too, and isn't in the spread.", "200 °C": {"log10_of_the_rate_per_s": {"ωB97M-V": 5.6, "PBE0-D3(BJ)": 5.7, "r²SCAN-D4": 5.6, "ωB97M(2)": 5.1, "CCSD(T)": 5.9}, "spread_across_methods_in_powers_of_ten": 0.8, "in_ωB97M-V": {"set_by": "the products' parting", "ΔH_kJ_per_mol": 112, "log10_of_the_prefactor_of_exp(−ΔH/RT)_per_s": 17.9}}, "300 °C": {"log10_of_the_rate_per_s": {"ωB97M-V": 7.7, "PBE0-D3(BJ)": 7.8, "r²SCAN-D4": 7.7, "ωB97M(2)": 7.3, "CCSD(T)": 8.0}, "spread_across_methods_in_powers_of_ten": 0.7, "in_ωB97M-V": {"set_by": "the products' parting", "ΔH_kJ_per_mol": 111, "log10_of_the_prefactor_of_exp(−ΔH/RT)_per_s": 17.8}}, "400 °C": {"log10_of_the_rate_per_s": {"ωB97M-V": 9.2, "PBE0-D3(BJ)": 9.3, "r²SCAN-D4": 9.2, "ωB97M(2)": 8.8, "CCSD(T)": 9.4}, "spread_across_methods_in_powers_of_ten": 0.6, "in_ωB97M-V": {"set_by": "the products' parting", "ΔH_kJ_per_mol": 109, "log10_of_the_prefactor_of_exp(−ΔH/RT)_per_s": 17.7}}}, "species": [{"species": "AuMe3(NH3)", "name": "amminetrimethylgold", "formula": "C3H12AuN", "spin": "singlet", "spins_tried": ["singlet", "triplet"], "starts_relaxed": {"by the learned potential": 38, "by DFT, until clearly higher": 4}, "in_PBE0-D3(BJ)": {"bonds_to_the_centre": [{"ligand": "Me", "count": 2, "distances_Å": {"Au–C": 2.099}, "bond_order": 0.49, "relaxed_force_constant_N_per_m": 212, "ligand's_intrinsic_charge_e": -0.47}, {"ligand": "Me", "count": 1, "distances_Å": {"Au–C": 2.02}, "bond_order": 0.73, "relaxed_force_constant_N_per_m": 278, "ligand's_intrinsic_charge_e": -0.22}, {"ligand": "NH3", "count": 1, "distances_Å": {"Au–N": 2.175}, "bond_order": 0.25, "relaxed_force_constant_N_per_m": 130, "ligand's_intrinsic_charge_e": 0.19}], "angles_degrees": {"C–Au–C": [90, 180], "C–Au–N": [89, 91, 179]}, "centre's_charge_e": {"intrinsic": 0.97, "Bader": 0.49}, "dipole_moment_D": 4.49, "highest_filled_level_eV": -6.08, "orbital_gap_eV": 5.23, "zero_point_energy_kJ_per_mol": 387.6, "entropy_at_298_K_J_per_mol_K": 413, "strongest_harmonic_infrared_bands_[cm⁻¹,km/mol]": [[506, 66], [1193, 149], [1655, 51], [3008, 139], [3629, 64]], "atoms_Å": "Au 0.000 0.000 0.000; C 0.917 -0.405 1.845; H 0.533 0.209 2.660; H 0.763 -1.455 2.122; H 1.997 -0.231 1.780; C -1.189 1.372 0.886; H -0.560 2.146 1.326; H -1.877 1.816 0.168; H -1.748 0.880 1.682; C -0.919 0.396 -1.843; H -1.989 0.176 -1.788; H -0.815 1.451 -2.109; H -0.501 -0.196 -2.665; N 1.289 -1.487 -0.927; H 0.730 -2.192 -1.391; H 1.879 -1.936 -0.238; H 1.878 -1.051 -1.626"}}, {"species": "AuMe3", "name": "trimethylgold", "formula": "C3H9Au", "spin": "singlet", "spins_tried": ["singlet", "triplet"], "starts_relaxed": {"by the learned potential": 22, "by DFT, until clearly higher": 2}, "in_PBE0-D3(BJ)": {"bonds_to_the_centre": [{"ligand": "Me", "count": 2, "distances_Å": {"Au–C": 2.084}, "bond_order": 0.49, "relaxed_force_constant_N_per_m": 219, "ligand's_intrinsic_charge_e": -0.46}, {"ligand": "Me", "count": 1, "distances_Å": {"Au–C": 2.013}, "bond_order": 0.89, "relaxed_force_constant_N_per_m": 255, "ligand's_intrinsic_charge_e": 0.02}], "angles_degrees": {"C–Au–C": [90, 94, 176]}, "centre's_charge_e": {"intrinsic": 0.9, "Bader": 0.42}, "dipole_moment_D": 0.74, "highest_filled_level_eV": -6.49, "orbital_gap_eV": 3.96, "zero_point_energy_kJ_per_mol": 282.2, "entropy_at_298_K_J_per_mol_K": 374, "strongest_harmonic_infrared_bands_[cm⁻¹,km/mol]": [[505, 136], [3008, 46], [3087, 36], [3092, 36], [3118, 40]], "atoms_Å": "Au 0.000 0.000 0.000; C -0.907 1.196 1.446; H -0.396 1.160 2.411; H -0.978 2.241 1.136; H -1.928 0.822 1.597; C 1.737 0.982 0.265; H 1.510 2.037 0.142; H 2.047 0.755 1.282; H 2.440 0.614 -0.476; C 0.785 -1.257 -1.460; H 1.640 -1.835 -1.098; H 1.098 -0.709 -2.353; H 0.007 -1.970 -1.762"}}, {"species": "NH3", "name": "ammonia", "formula": "H3N", "smiles": "N", "spin": "singlet"}], "run_times": ["search over shapes, conformers and spins, with the learned potential OrbMol-v2, 3 runs (4 to 17 atoms): 11 to 62 s each on 4 vCPUs (AMD EPYC, Intel Xeon).", "PBE0-D3(BJ) relaxations and vibrations, in the DFT code, 2 runs (13 to 17 atoms): 143 to 313 s each on 8 vCPUs (AMD EPYC).", "single points in four functionals, with PBE0's charges and bond orders, in the DFT code, 2 runs (13 to 17 atoms): 111 to 165 s each on 8 vCPUs (AMD EPYC).", "PBE0-D3(BJ) relaxations and vibrations, in the DFT code (4 atoms): 7 s on 4 vCPUs (AMD EPYC).", "single points in four functionals, with PBE0's charges and bond orders, in the DFT code (4 atoms): 15 s on 4 vCPUs (AMD EPYC).", "PBE0 single points without and with spin–orbit coupling, in the DFT code, 3 runs (4 to 17 atoms): 3 to 16 s each on 4 vCPUs (AMD EPYC).", "CCSD(T) in a triple-zeta basis, and MP2 in a quadruple-zeta one, in the DFT code, 2 runs (13 to 17 atoms): 94 to 297 s each on 16 vCPUs (AMD EPYC).", "CCSD(T) in a triple-zeta basis, and MP2 in a quadruple-zeta one, in the DFT code (4 atoms): 3 s on 4 vCPUs (AMD EPYC).", "PBE0-D3(BJ) single points of the two unrelaxed fragments, in the DFT code (13 atoms): 14 s on 4 vCPUs (AMD EPYC)."]}